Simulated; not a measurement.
{"formula": "HfSiO4", "space_group": "I4_1/amd", "property": "core-level binding energy in X-ray photoemission", "of": {"line": "Hf 4f7/2"}, "method": {"name": "HSE06 without the valence electrons' spin–orbit coupling, with a core electron taken out of one atom in a supercell of 48 atoms, and the valence electrons relaxed (ΔSCF)", "program": "dft", "known_error": "In our tests without moments, this calculation in HSE06 put 15 measured lines of elements past Ti too low by 0.4 to 2.8 eV, so only differences between one element's crystals should be set against measurements."}, "notes": ["The hole leaves the supercell charged. The DFT code adds 0.70 eV for its periodic images, with the electrons' permittivity of 3.6 to 3.8 that it gives in r²SCAN.", "Counted from the valence band's top, an energy tells as much of that top as of the atom's charge, and a spectrum that is counted from the Fermi level would lie higher.", "The energies are the calculation's own, with no measured line to set their scale. In the supercell, the DFT code's search for a lower state of the electrons was off. Satellites, vibrations and surfaces are left out.", "The remaining notes are on the crystal's structure and ground state.", "The gap in r²SCAN is typically 20 to 30% too narrow, by our tests."], "values": {"binding_energy_from_the_valence_band_top_eV": 13.82, "counted_from": "the valence band's top"}, "structure": {"origin_choice": 2, "cell": {"a": 6.582, "c": 5.971}, "sites": [["Hf", "4a", 0, 0.75, 0.125], ["Si", "4b", 0, 0.25, 0.375], ["O", "16h", 0, 0.0654, 0.1949]], "relaxed_in": "r²SCAN", "starting_structure": "a measured one from the Crystallography Open Database"}, "ground_state": {"method": "r²SCAN", "program": "dft", "energy_above_hull_meV_per_atom": 0, "magnetic_order": "none"}, "notes_on_the_results": {"notes": ["The same calculation in plain r²SCAN gives 15.15 eV. Part of that difference is the core's own, and alike in all of the element's crystals."]}, "run_times": {"this_property": ["HSE06 single point (12 atoms, 32 k-points): 12 s on 16 vCPUs (AMD EPYC).", "r²SCAN DFPT permittivity and Born charges with their ground state (12 atoms, 4×4×4 k-mesh, 4×4×4 k-mesh for the density and further k-points of its own for the field's response): 12 s on 4 vCPUs (AMD EPYC).", "pydefect, image-charge correction: 3 s on 4 vCPUs (Intel Xeon).", "HSE06 ΔSCF core-level binding energy from a ground state and a spin-polarised core-hole run (48 atoms, 2×2×2 k-mesh): 4.8 min on 16 vCPUs (AMD EPYC).", "r²SCAN single point (12 atoms, 32 k-points): 5 s on 4 vCPUs (AMD EPYC).", "r²SCAN ΔSCF core-level binding energy from a ground state and a spin-polarised core-hole run (48 atoms, 2×2×2 k-mesh): 18 s on 16 vCPUs (AMD EPYC).", "Together these used 86 vCPU-minutes."]}}